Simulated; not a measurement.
{"formula": "Ta6Mo5Ni", "space_group": "Immm", "property": "Bader charges", "method": {"name": "r²SCAN, with Bader's analysis of the density", "program": "our DFT code", "known_error": "In our tests on over 100 crystals, our DFT code's and VASP's mean charges of an element differed by 0.01 e in the median, and by about 0.3 e at most, in perchlorates, where our DFT code's match a calculation with all the electrons."}, "notes": ["Sites are numbered by element in the order of the structure's list, and are given only where an element's atoms differ by 0.05 e or more.", "A Bader charge is not an oxidation state: in a salt it's usually smaller, and in an alloy it also counts how the atoms share the space.", "Our own script averages the atoms' charges, and gives any maximum of the density on a bond between two like atoms of a non-metal or metalloid to those atoms.", "Electrons between the atoms, as in an electride, count as an atom's unless the density has a maximum there.", "The values leave out spin–orbit coupling."], "caution": "The crystal's structure or ground state is in some doubt; see the notes after the results.", "structure": {"cell": {"a": 4.513, "b": 6.39, "c": 13.561}, "sites": [["Ta", "4g", 0, 0.2471, 0], ["Ta", "8l", 0, 0.2513, 0.3331], ["Mo", "2b", 0, 0.5, 0.5], ["Mo", "4i", 0, 0, 0.1671], ["Mo", "4j", 0.5, 0, 0.3378], ["Ni", "2c", 0.5, 0.5, 0]], "relaxed_in": "r²SCAN", "starting_structure": "a calculated one from the Alexandria database"}, "values": {"mean_charges_e": {"Ta": 0.65, "Mo": -0.6, "Ni": -0.88}, "charges_of_unlike_sites_e": {"Mo1": -0.66, "Mo2": -0.55, "Mo3": -0.63}, "mean_basin_volumes_Å3": {"Ta": 15.4, "Mo": 17.6, "Ni": 15.2}}, "ground_state": {"method": "r²SCAN", "program": "our DFT code", "energy_above_hull_meV_per_atom": 35, "magnetic_order": "antiferromagnetic", "kind_of_order_is_decided_in_this_method": false}, "notes_on_the_results": {"notes": ["The remaining notes are on the crystal's structure and ground state.", "The magnetic order is undecided, since the lowest states are too close to rank with confidence. Only some starts reach its moments, and DFT often gives such a metal moments that the real one lacks, so this one's may not be real."]}, "run_times": {"this_property": ["Our DFT code, r²SCAN single point with Bader charges (24 atoms, 288 k-points, spin-polarised): 2.4 min on 16 vCPUs (AMD EPYC)."]}}